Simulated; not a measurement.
{"formula": "ZnNiGaO4", "space_group": "C2/c", "property": "Bader charges", "method": {"name": "r²SCAN+U (U = 2.4 eV on Ni), with Bader's analysis of the density", "program": "our DFT code", "known_error": "In our tests on over 100 crystals, our DFT code's and VASP's mean charges of an element differed by 0.01 e in the median, and by about 0.3 e at most, in perchlorates, where our DFT code's match a calculation with all the electrons."}, "notes": ["A Bader charge is not an oxidation state: in a salt it's usually smaller, and in an alloy it also counts how the atoms share the space.", "Our own script averages the atoms' charges, and gives any maximum of the density on a bond between two like atoms of a non-metal or metalloid to those atoms.", "The remaining notes are on the crystal's structure and ground state.", "In our tests on oxides, the gap in r²SCAN with a U missed measured ones by 0.5 eV on average, and was about as often too wide as too narrow.", "r²SCAN+U can choose the wrong magnetic order, or give one to a crystal that really has none.", "With a U, an order of the d orbitals can distort a crystal far more than it really does."], "caution": "The crystal's structure or ground state is in some doubt; see the notes after the results.", "values": {"mean_charges_e": {"Zn": 1.35, "Ni": 1.46, "Ga": 1.99, "O": -1.2}, "mean_basin_volumes_Å3": {"Zn": 10.5, "Ni": 7.5, "Ga": 6.9, "O": 11.4}}, "structure": {"cell": {"a": 8.136, "b": 8.109, "c": 5.897, "beta": 133.43}, "sites": [["Zn", "4e", 0, 0.38, 0.25], ["Ni", "4c", 0.25, 0.25, 0], ["Ga", "4a", 0, 0, 0], ["O", "8f", 0.0126, 0.2402, 0.9914], ["O", "8f", 0.2262, 0.0154, 0.9675]], "relaxed_in": "r²SCAN+U (U = 2.4 eV on Ni)", "starting_structure": "a calculated one from the Alexandria database"}, "ground_state": {"method": "r²SCAN+U", "program": "our DFT code", "energy_above_hull_meV_per_atom": 2, "magnetic_order": "antiferromagnetic", "kind_of_order_is_decided_in_this_method": false}, "notes_on_the_results": {"notes": ["The remaining notes are on the crystal's structure and ground state.", "The crystal's relaxation began in space group Imma with 14 atoms in the primitive cell, and didn't keep that symmetry.", "The magnetic order is undecided, since the lowest states are too close to rank with confidence.", "The gap depends on the order: in r²SCAN+U and on the same k-points, another state, with a net moment of 1.0 μB per formula unit, has a gap that is 0.14 eV narrower.", "Against the structure on which the magnetic orders were first compared, the lowest one's relaxation strains the crystal by up to 3.0% and shifts atoms by up to 0.07 Å."]}, "run_times": {"this_property": ["Our DFT code, r²SCAN+U single point with Bader charges (28 atoms, 300 k-points, spin-polarised): 5.5 min on 16 vCPUs (AMD EPYC)."]}}